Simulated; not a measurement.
{"formula": "Sr2ScPaO6", "space_group": "P2_1/c", "property": "Bader charges", "method": {"name": "r²SCAN, with Bader's analysis of the density", "program": "our DFT code", "known_error": "In our tests on over 100 crystals, our DFT code's and VASP's mean charges of an element differed by 0.01 e in the median, and by about 0.3 e at most, in perchlorates, where our DFT code's match a calculation with all the electrons."}, "notes": ["A Bader charge is not an oxidation state: in a salt it's usually smaller, and in an alloy it also counts how the atoms share the space.", "Our own script averages the atoms' charges, and gives any maximum of the density on a bond between two like atoms of a non-metal or metalloid to those atoms.", "The values leave out spin–orbit coupling.", "The remaining notes are on the crystal's structure and ground state.", "Few compounds of Pa have been made, so a missing competing phase is likelier than usual.", "Where empty 5f levels set the gap, that in r²SCAN can be far narrower than a hybrid functional's, and we haven't tested it against measurement.", "With spin–orbit coupling a gap in r²SCAN is usually too narrow, so it needn't be nearer the real one than the gap without."], "structure": {"cell": {"a": 5.87, "b": 5.95, "c": 10.172, "beta": 124.99}, "sites": [["Sr", "4e", 0.2394, 0.0385, 0.7493], ["Sc", "2a", 0, 0, 0], ["Pa", "2d", 0.5, 0, 0.5], ["O", "4e", 0.1599, 0.2119, 0.4543], ["O", "4e", 0.2402, 0.7073, 0.4532], ["O", "4e", 0.3337, 0.0269, 0.2467]], "relaxed_in": "r²SCAN", "starting_structure": "a calculated one from the Alexandria database"}, "values": {"mean_charges_e": {"Sr": 1.61, "Sc": 2.11, "Pa": 2.87, "O": -1.37}, "mean_basin_volumes_Å3": {"Sr": 16.7, "Sc": 8.4, "Pa": 15.3, "O": 14.7}}, "ground_state": {"method": "r²SCAN", "program": "our DFT code", "energy_above_hull_meV_per_atom": 0, "magnetic_order": "none"}, "run_times": {"this_property": ["Our DFT code, r²SCAN single point with Bader charges (20 atoms, 140 k-points): 15 s on 16 vCPUs (Intel Xeon)."]}}